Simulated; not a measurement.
{"formula": "ZrS", "space_group": "P6_3/mmc", "property": "Bader charges", "method": {"name": "r²SCAN, with Bader's analysis of the density", "program": "our DFT code", "known_error": "In our tests on over 100 crystals, our DFT code's and VASP's mean charges of an element differed by 0.01 e in the median, and by about 0.3 e at most, in perchlorates, where our DFT code's match a calculation with all the electrons."}, "notes": ["A Bader charge is not an oxidation state: in a salt it's usually smaller, and in an alloy it also counts how the atoms share the space.", "Our own script averages the atoms' charges, and gives any maximum of the density on a bond between two like atoms of a non-metal or metalloid to those atoms.", "Electrons between the atoms, as in an electride, count as an atom's unless the density has a maximum there."], "structure": {"cell": {"a": 3.403, "c": 7.069}, "sites": [["Zr", "2a", 0, 0, 0], ["S", "2c", "1/3", "2/3", 0.25]], "relaxed_in": "r²SCAN", "starting_structure": "a calculated one from the Alexandria database"}, "values": {"mean_charges_e": {"Zr": 1.53, "S": -1.53}, "mean_basin_volumes_Å3": {"Zr": 14.6, "S": 20.9}}, "ground_state": {"method": "r²SCAN", "program": "our DFT code", "energy_above_hull_meV_per_atom": 104, "magnetic_order": "none"}, "notes_on_the_results": {"notes": ["The remaining notes are on the crystal's structure and ground state.", "The crystal lies 104 meV per atom above another structure of this formula, one built by analogy with a form of HfS, in space group P-6m2."]}, "run_times": {"this_property": ["Our DFT code, r²SCAN single point with Bader charges (4 atoms, 4,000 k-points): 13 s on 4 vCPUs (AMD EPYC)."]}}